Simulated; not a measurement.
{"formula": "LaAg3Si2", "space_group": "C2/m", "property": "optical response and colour of a metal", "method": {"name": "r²SCAN", "program": "dft", "known_error": "In our tests on 21 metals, its reflectance near 633 nm missed the measured one by 4 percentage points in the median, but by 19 to 28 in copper, TiN and AuAl₂, and in an earlier test by 38 in VN."}, "notes": ["The spectrum is that of independent particles, without local fields or spin–orbit coupling. The free electrons' damping isn't calculated, but taken as 0.1 eV. The transitions between bands are smeared by 0.1 eV, and their lifetimes, which would smooth peaks and dips, are left out.", "A reflectance is a flat surface's at normal incidence, and the colour is that of its mirror reflection in daylight. They and ε are means over polarisations. The film is free-standing and has that mean ε, and the sunlight is AM1.5G. The sphere is far smaller than the wavelength, and a value for a range is a mean over photon energy.", "r²SCAN puts the filled d bands of Ag too high, so any transitions from them begin too low, in a true metal by some tenths of an eV. r²SCAN misplaces the f levels of La, so the transitions from or to them are unreliable.", "The lowest plasmon is taken as the first energy at which ε₁ rises through zero with an ε₂ under 2, or under 5 if that zero is sharp. The strongest peak of energy loss can lie far higher. Over 8 eV ε₁ often grazes zero, so the plasmon can be many eV wide, and another zero could have counted. Its energy hasn't been tested against measurement."], "values": {"unscreened_plasma_energy_of_free_electrons_eV": 3.56, "least_unscreened_plasma_energy_over_polarisations_eV": 2.63, "polarisation_of_plasmon_and_onset": "in the direction in which the crystal conducts best", "lowest_plasmon_eV": 12.77, "interband_onset_eV": null, "reflectance_percent": {"450 nm": 49, "550 nm": 46, "633 nm": 46, "650 nm": 46}, "permittivity_at_633_nm": {"ε1": 2.5, "ε2": 15}, "interband_ε2": {"0.5 eV": 61, "0.75 eV": 33, "1 eV": 26, "1.25 eV": 22, "1.5 eV": 18, "2 eV": 15, "3 eV": 11, "5 eV": 8.1}, "colour_CIELAB": {"L*": 74, "a*": 0, "b*": -2, "C*": 2}, "sunlight_absorbed_by_an_opaque_piece_percent": 46, "daylight_through_a_10_nm_film_percent": 29, "width_of_hyperbolic_range_eV": 0.0, "absorption_of_a_small_sphere_in_water_um2_per_um3": {"400 to 700 nm": 17, "700 to 1350 nm": 7.1}, "mean_interband_ε2_from_800_to_2500_nm": 29}, "structure": {"cell": {"a": 15.9, "b": 4.266, "c": 7.726, "beta": 115.36}, "sites": [["La", "4i", 0.1505, 0, 0.0704], ["Ag", "4i", 0.0421, 0, 0.3698], ["Ag", "4i", 0.3165, 0, 0.5616], ["Ag", "4i", 0.3978, 0, 0.3012], ["Si", "4i", 0.1937, 0, 0.6974], ["Si", "4i", 0.4829, 0, 0.8396]], "relaxed_in": "r²SCAN", "starting_structure": "a calculated one from the Alexandria database"}, "ground_state": {"method": "r²SCAN", "program": "dft", "energy_above_hull_meV_per_atom": 75, "magnetic_order": "none"}, "notes_on_the_results": {"notes": ["The free electrons' plasma energy is 3.56 eV (4.3 along b, 3.6 at 20° from a and 2.6 at 46° from c). The plasmon is given for light polarised in the direction in which the crystal conducts best. That polarisation's ε₁ first rises through zero at 1.71 eV, but with an ε₂ of 14 that is too damped to count as a plasmon. The lowest zero that is sharp, or has little loss, is the plasmon at 12.77 eV.", "For light polarised in the direction in which the crystal conducts best, the ε₂ of the transitions between bands is already over 1 at 0.3 eV, the lowest energy that is looked at, so no onset is given. A clear window, in which it stays under 1 just above the plasmon, is looked for only where the plasmon lies under 5 eV.", "At 633 nm, depending on the polarisation, the reflectance runs from 44 to 49%, a contrast of 5 points.", "The absorption of a small sphere of it in water has no strong, clear peak between 0.5 and 5 eV, but rises to 62 μm² per μm³ by 5 eV. The sphere's plasmon needs ε₁ near −3.5 and a small ε₂.", "From 0.71 eV to 1.84 eV, ε₁ is negative for one polarisation and positive for another, and that is the widest of several such stretches. But to count as hyperbolic it has to be larger in size than ε₂ in both, and no such range is 0.05 eV wide. Within that stretch it comes nearest at 0.96 eV, where ε is −14 + 32i at 24° from c and 8.2 + 27i at 49° from a."]}, "run_times": {"this_property": ["r²SCAN single point with independent-particle optics (12 atoms, 288 k-points, 170 bands, k·p interpolation between the k-points): 38 s on 16 vCPUs (AMD EPYC)."]}}